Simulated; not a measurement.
{"formula": "HfB2", "space_group": "P6/mmm", "property": "dilute substitutional solute", "of": {"solute": "Mg", "on_the_site_of": "Hf"}, "method": {"name": "r²SCAN supercell, relaxed in a fixed cell and corrected for its strain", "program": "dft", "known_error": "In pure non-magnetic metals, plain r²SCAN missed 22 measured heats of solution by 0.13 eV on average and up to 0.5, 32 changes of volume by 0.6 Å³ and up to 3.8, with transition metals' the worst, and 18 bindings with a vacancy by 0.07 eV and up to 0.2, and all three heats at saturation were 0.3 to 0.7 eV too high; no compound was checked."}, "notes": ["One atom of Mg took the place of one of Hf in a supercell of 81 atoms that repeats every 9.4 Å, and the atoms were relaxed in the fixed cell.", "The values leave out spin–orbit coupling."], "values": {"replaces": "Hf", "heat_of_solution_from_its_element_eV": -0.62, "chemical_potential_of_the_replaced_atom_for_that_heat_from_its_element_eV": -3.21, "heat_of_solution_at_saturation_eV": -0.08, "change_of_volume_Å3_per_solute_atom": -1.0}, "structure": {"cell": {"a": 3.136, "c": 3.479}, "sites": [["Hf", "1a", 0, 0, 0], ["B", "2d", "1/3", "2/3", 0.5]], "relaxed_in": "r²SCAN", "starting_structure": "a measured one from the Crystallography Open Database"}, "ground_state": {"method": "r²SCAN", "program": "dft", "energy_above_hull_meV_per_atom": 0, "magnetic_order": "none"}, "notes_on_the_results": {"notes": ["Its heat of solution on Hf is −0.62 eV, counted from hcp Mg (space group P6_3/mmc), so dissolving it gives off heat. That is for the growth of the host that favours the solute most, with a chemical potential, counted from the element at 0 K, of −3.21 eV for Hf, in equilibrium with elemental B. At saturation the heat on Hf is −0.08 eV, with chemical potentials, counted from the elements at 0 K, of 0.00 eV for Mg and −2.66 eV for Hf, in equilibrium with solid MgB₂ from the Materials Project. With little or no cost even then, it may dissolve far beyond the dilute limit, or form a compound that isn't listed. The other elements' sites weren't calculated, and may be cheaper.", "Relaxing moves the nearest atoms: 12 B by 0.01 Å inwards. The Mg stays on the site, and as nearest neighbours has 12 B at 2.50 Å. By the cell's stress and the host's bulk modulus, each atom of Mg would shrink the crystal by 1.0 Å³, or 10% of a mean atom's volume. This state has no moments, and no run started with one on the solute.", "No site between the atoms was calculated. The cell was relaxed again after the Mg had been pushed 0.3 Å off its place, so that no symmetry could hold it. That gained no more than 0.02 eV. A lower form may still have been missed. Zero-point motion and the entropy of vibrations are left out."]}, "run_times": {"this_property": ["Choice of a supercell: 2 s on 16 vCPUs (Intel Xeon).", "r²SCAN single point (3 atoms, 18×18×18 k-mesh): 6 s on 4 vCPUs (Intel Xeon 6975P-C).", "r²SCAN single point, 2 runs (3 atoms, 18×18×18 k-mesh): 10 s each on 4 vCPUs (AMD EPYC).", "r²SCAN single point (81 atoms, 6×6×6 k-mesh): 64 s on 16 vCPUs (AMD EPYC).", "r²SCAN relaxation in a fixed cell, 3 runs (81 atoms, 3×3×3 k-mesh): from 21 s to 90 s (both of those: 5 steps) on 16 vCPUs (AMD EPYC), summing to 2.2 min.", "Together these used 55 vCPU-minutes.", "Its runs, timed or not, include those on the perfect crystal, but not any shared ones behind its elements' energies and its competing phases."]}}